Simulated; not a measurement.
{"formula": "Mg3(BO3)2", "space_group": "Pnnm", "property": "point defect", "of": {"defect": "Be on B's site"}, "method": {"name": "HSE06 supercell at one k-point, with the atoms held where r²SCAN left them after a search in PBEsol, and corrected for its size", "program": "VASP 6.6.1, with our DFT code for the band gap and the permittivities, and pydefect 0.10.1 for the correction"}, "notes": ["Charges from +1 to −1 were calculated, in a supercell of 88 atoms whose images lie 10.0 Å apart. There, at one mean-value k-point, away from Γ, VASP relaxed nine defect structures with PBEsol, and then, with r²SCAN, the best at each charge that the defect held. A relaxation stops, often at its first step in the second functional, once it is predicted to gain under 4 meV more in the first or 8 meV in the second, and that gain is counted. One that runs out of steps may have up to 50 meV left. The size correction (after Kumagai and Oba) uses a static permittivity of 7.0 to 7.4 by axis.", "This Be has no valence electron left to give once the defect's charge is −1, so at +1 the further holes are on the host's atoms. Only the nearest neighbours are listed, so longer bonds may be left out.", "The remaining notes are on the crystal's structure and ground state.", "The gap in r²SCAN is typically 20 to 30% too narrow, by our tests."], "caution": "Some of these results are doubtful; see the notes after them.", "structure": {"cell": {"a": 4.499, "b": 5.39, "c": 8.411}, "sites": [["Mg", "2a", 0, 0, 0], ["Mg", "4f", 0, 0.5, 0.1867], ["B", "4g", 0.4539, 0.2555, 0], ["O", "4g", 0.2508, 0.6793, 0], ["O", "8h", 0.2019, 0.7044, 0.3609]], "relaxed_in": "r²SCAN", "starting_structure": "a measured one from the Crystallography Open Database"}, "values": {"host_band_gap_eV": 7.27, "stable_charges": [1, 0, -1], "transition_levels": [{"charges": "+1/0", "above_valence_band_eV": 0.85, "below_conduction_band_eV": 6.42}, {"charges": "0/-1", "above_valence_band_eV": 1.46, "below_conduction_band_eV": 5.81}]}, "ground_state": {"method": "r²SCAN", "program": "our DFT code", "energy_above_hull_meV_per_atom": 0, "magnetic_order": "none"}, "notes_on_the_results": {"notes": ["VASP then ran HSE06 on three of the defect's structures and on the perfect cell, with the atoms held. Those are the states that were stable in r²SCAN or might become so, and the hybrid hasn't tested any other charge. The valence-band top is the perfect cell's highest level, moved by r²SCAN's step from its k-point to the true top, and the gap of 7.3 eV is HSE06's by our DFT code.", "As the Fermi level rises through the gap, the defect's charge goes from +1 to 0, then −1. (+1/0) lies 0.85 eV above the valence-band top and 6.42 eV below the conduction-band bottom. (0/−1) lies 1.46 eV above the valence-band top and 5.81 eV below the conduction-band bottom.", "Counting from the valence-band top, the study from r²SCAN's energies, in the same gap, has (+1/0) at 0.55 eV; (0/−1) at 1.61 eV.", "At a charge of −1, it has 3 O at 1.53 to 1.56 Å, where B had 3 O at 1.39 Å. At a charge of 0, with one unpaired electron and 92% of the atoms' spin on two O, it has 3 O at 1.50 to 1.60 Å, where B had 3 O at 1.39 Å, and lies 0.4 Å off the site. At a charge of +1, it has 4 O at 1.47 to 1.69 Å, where B had 3 O at 1.39 Å, and lies 0.6 Å off the site, and two O have formed a bond of 1.54 Å.", "In the study in r²SCAN, the last hole at a charge of +1 is bound hardly more deeply, if at all, than one that traps itself in the perfect crystal, which gains 0.85 eV with its self-interaction avoided. So it may belong or pass to the host, and that charge may not be stable. HSE06 often makes so wide a gap too narrow, by a few tenths of an eV or, in the widest, by over 2 eV, so levels may lie further from one edge or both than is given, and one just inside the true gap may be missed."], "on_the_method": {"known_error": "Only two deep acceptors' levels were checked, which were 0.06 and 0.13 eV deeper than measured."}}, "run_times": {"this_property": ["Our DFT code, r²SCAN single point (22 atoms, 48 k-points): 7 s on 4 vCPUs (AMD EPYC).", "Our DFT code, HSE06 single point with band energies (22 atoms, 32 k-points, bands at 1 k-point): 38 s on 16 vCPUs (AMD EPYC).", "Our DFT code, r²SCAN single point with band energies (22 atoms, 108 k-points, bands at 4 k-points): 11 s on 4 vCPUs (AMD EPYC).", "Our DFT code, r²SCAN DFPT Γ-point phonons, permittivity and Born charges with their ground state (22 atoms, 48 k-points, further k-points of its own for the field's response): 25 s on 16 vCPUs (AMD EPYC).", "pydefect, finite-size charge corrections, 10 runs: 2 to 3 s each on 4 vCPUs, summing to 24 s.", "Its runs, timed or not, include those on the perfect crystal, and the semilocal search for the defect's structures."]}}